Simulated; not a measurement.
{"formula": "NiO", "space_group": "Fm-3m", "property": "relaxed structure and ground state", "method": {"name": "PBEsol", "program": "dft", "in_general": "The crystal is relaxed with density functional theory in a plane-wave PAW code, using PBEsol, a GGA functional, with spin. DFT starts from a learned potential's guess (PET-MAD or PET-OMat) where that lies near the starting structure, and from the starting structure too where the guess goes far. A few collinear magnetic orders are tried wherever a moment survives, and the relaxation keeps the starting symmetry unless such an order lowers it. All this is at 0 K, for perfectly ordered crystals, without zero-point energy, spin–orbit coupling, a Hubbard U or long-range dispersion forces."}, "values": {"volume_Å3_per_atom": 8.74, "density_g_per_cm3": 7.1, "formation_energy_eV_per_atom": -0.641, "band_gap_eV": 0.73, "least_direct_gap_eV": 0.94, "magnetic_order": "antiferromagnetic", "net_spin_moment_μB_per_formula_unit": 0.0, "largest_atomic_spin_moment_μB": 1.29}, "structure": {"cell": {"a": 4.12}, "sites": [["Ni", "4a", 0, 0, 0], ["O", "4b", 0.5, 0.5, 0.5]], "relaxed_in": "PBEsol", "starting_structure": "a measured one from the Crystallography Open Database", "before_relaxation": {"space_group": "Fm-3m", "cell": {"a": 4.177}, "sites": [["Ni", "4a", 0, 0, 0], ["O", "4b", 0.5, 0.5, 0.5]]}}, "measured": ["Measured at an unlisted temperature: a = 4.177 Å (Malingowski et al., Inorganic Chemistry, 2012; COD 4329325). The relaxed volume is 4.0% smaller."], "notes_on_the_results": {"notes": ["Relaxed NiO: space group Fm-3m, 2 atoms in the primitive cell, 8.74 Å³ per atom, 7.10 g/cm³", "Neighbours: Ni has 6 O at 2.06 Å [NiO₆ octahedron]. O has 6 Ni at 2.06 Å. The shortest Ni–Ni distance is 2.91 Å.", "Formation energy: −0.641 eV per atom, from ferromagnetic fcc Ni (space group Fm-3m) and O₂ molecules.", "Magnetism: antiferromagnetic, with no net moment. Spins are opposed in half of the Ni–Ni pairs at 2.91 Å and in all at 4.12 Å. The spins form alternating (111) layers, 2.4 Å apart. The pairs that O bridges at over 140° are Ni–O–Ni at 4.12 Å (180°), all opposed. The moments within atomic spheres, whose radii are about 0.4 of each atom's shortest bond and so grow with it, are Ni ±1.29 μB.", "This is the lowest state found from six collinear starts. On the structure relaxed from parallel spins, rougher runs with fewer k-points give the states these energies in meV per Ni, by the share of Ni–Ni pairs that are opposed: this order (half at 2.91 Å and all at 4.12 Å), −260; 1/3 at 2.91 Å and 1/3 at 4.12 Å, −72; 2/3 at 2.91 Å and 1/3 at 4.12 Å, −50; parallel, 0. With each relaxed and with the full k-points, this state lies 262 meV per Ni below parallel spins. The list leaves out further states, from +11.9 up. In the list, the states at −72, −50 and 0 are metals.", "This order strains the crystal by up to 0.7%, which is averaged out in the structure above.", "Band gap (PBEsol): 0.73 eV, indirect. The least direct gap is 0.94 eV. That is in the zone of the magnetic cell, which is twice as large as the crystal's primitive cell and folds its bands."]}, "run_times": {"this_calculation": ["PBEsol single point, 16 runs: from 1 s (2 atoms, 1,024 k-points, spin-polarised, light settings) to 65 s (4 atoms, 512 k-points, spin-polarised, light settings) on 4 vCPUs (Intel Xeon), summing to 2.1 min.", "PBEsol relaxation, 3 runs (spin-polarised): from 5 s (4 atoms, 500 k-points, 4 steps) to 71 s (2 atoms, 17×17×17 k-mesh, 7 steps) on 4 vCPUs (Intel Xeon), summing to 2.1 min.", "PBEsol single point with band energies, 3 runs (4 atoms, 1,323 k-points, spin-polarised): from 5 s (bands at 23 k-points) to 15 s (bands at 22 k-points) on 4 vCPUs (Intel Xeon), summing to 30 s.", "Together these used 19 vCPU-minutes."]}}